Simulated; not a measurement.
{"formula": "Hf8C4N", "space_group": "R-3m", "property": "surface energy and work function", "of": {"face": "(0 0 0 1)", "terminations": ["4 Hf, with 4 C at 1.26 Å beneath it as cut", "N, with 4 Hf at 1.38 Å beneath it as cut"]}, "method": {"name": "r²SCAN on a slab", "program": "dft", "known_error": "In our r²SCAN tests, work functions were 0.2 eV too low on average and up to 0.7 (37 faces of 16 crystals), and five elements' mean surface energies within 21% of measurement; compounds' are untested."}, "notes": ["The surface stress is rough: in our test on one face of a metal, it went from 0.8 to 1.9 N/m with the mesh and the thickness.", "The cut breaks 32.4 Hf–Hf (3.30 to 3.37 Å) and 8.1 Hf–N (2.30 Å) bonds per nm², for the two new faces together.", "The slab's two sides differ, so its energy and stress are their means, and any pair of numbers is in the order of the terminations.", "The slab is bare and stoichiometric. A learned potential (PET-OMat) chose its cut and starting positions, from which r²SCAN relaxed it, with its middle held. A reconstruction may have been missed, and no other thickness was tried.", "The values leave out spin–orbit coupling."], "structure": {"cell": {"a": 6.535, "c": 15.81}, "sites": [["Hf", "6c", 0, 0, 0.2549], ["Hf", "18h", 0.163, 0.837, 0.5866], ["C", "3a", 0, 0, 0], ["C", "9e", 0.5, 0, 0], ["N", "3b", 0, 0, 0.5]], "relaxed_in": "r²SCAN", "starting_structure": "a calculated one from the Alexandria database", "slab": {"atoms": 26, "thickness_A": 10.5, "surface_cell": {"a": 6.54, "b": 6.54, "gamma": 120.0}}}, "values": {"mean_surface_energy_J_per_m2": 2.2, "work_function_eV": [4.7, 4.65], "mean_tensile_surface_stress_averaged_over_directions_N_per_m": 1.8, "outer_atoms_move_out_from_slab_middle_A": [{"Hf": -0.01}, {"N": -0.32}]}, "ground_state": {"method": "r²SCAN", "program": "dft", "energy_above_hull_meV_per_atom": 10, "magnetic_order": "none"}, "notes_on_the_results": {"notes": ["Another cut of this face gives 2.2 J/m²."]}, "run_times": {"this_property": ["The learned potential PET-OMat, first guess at the structure, which DFT may not use (13 atoms): 7 s on 4 vCPUs (Intel Xeon).", "The learned potential PET-OMat, screening and relaxations of candidate slabs, 3 runs (at most 112 atoms): from 41 s (1 face) to 2.6 min (12 faces) on 16 vCPUs (Intel Xeon), summing to 4.0 min.", "r²SCAN relaxation in a fixed cell, 5 runs (cell with vacuum): from 25 s (26 atoms, 36 k-points, 5 steps) to 2.9 min (52 atoms, 24 k-points, 6 steps) on 16 vCPUs, summing to 7.1 min.", "r²SCAN single point, 10 runs: from 18 s (13 atoms, 1,053 k-points) to 2.5 min (39 atoms, 81 k-points, cell with vacuum) on 16 vCPUs, summing to 14 min.", "Together these used 6.6 vCPU-hours.", "These runs were for 5 cuts of its faces together."]}}